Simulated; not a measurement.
{"material": "amorphous B₆₀H₃₄Si₆ at 1.976 g/cm³", "nominal_atomic_percent": {"B": 60.0, "H": 34.0, "Si": 6.0}, "how_its_cells_were_made": "Learned potentials (NEPs) cooled 6 melts of about 131 atoms (starting temperature 2000 to 2400 K) at 4.4 to 5.2 K/ps, at the stated density. Of several coolings of each, the amorphous one of lowest energy was annealed by the learned potential PET-MAD. The amorphous ones were 6 from NEP89. VASP, in r²SCAN+rVV10 without spin, then relaxed each glass's atoms at 0 K. Springs hindered gas molecules from forming while it was hot. The density is an input. So fast a quench leaves far more dangling bonds than a real film has, and the composition may really crystallise or unmix.", "cell": "Number 6 of 6. One cell's values scatter about the glass's.", "atoms_in_the_cell": {"B": 79, "H": 45, "Si": 8}, "structure": {"method": "A learned potential's quench, last relaxed in r²SCAN+rVV10 by our DFT code.", "cubic_cell_side_angstrom": 9.812, "positions_angstrom": {"B": [[5.01, 6.98, 7.41], [3.66, 5.23, 5.71], [5.96, 2.54, 9.02], [7.11, 1.54, 2.06], [2.06, 7.51, 0.33], [7.91, 5.71, 0.82], [4.99, 1.53, 0.21], [5.04, 3.07, 2.29], [6.75, 3.24, 1.98], [4.82, 9.0, 7.39], [0.39, 0.94, 1.89], [1.97, 0.9, 1.24], [1.81, 0.07, 4.3], [1.87, 9.77, 9.55], [8.08, 4.43, 9.49], [7.34, 5.03, 2.45], [4.14, 3.61, 5.88], [1.62, 9.72, 2.59], [6.62, 6.65, 8.1], [7.63, 7.13, 5.21], [8.52, 8.39, 1.45], [6.26, 6.21, 1.5], [9.72, 7.47, 2.32], [2.19, 5.56, 4.88], [0.01, 9.15, 2.16], [6.16, 0.51, 1.05], [4.12, 7.93, 6.19], [5.81, 0.44, 6.52], [6.45, 0.11, 4.97], [7.74, 1.04, 0.48], [6.41, 9.55, 7.93], [4.79, 6.42, 5.75], [9.08, 0.05, 0.62], [0.93, 6.51, 1.27], [5.23, 1.47, 2.05], [0.99, 2.47, 6.53], [5.84, 5.58, 3.2], [1.9, 3.22, 3.92], [0.11, 3.9, 6.15], [1.42, 8.34, 8.67], [2.32, 5.59, 6.72], [1.61, 7.9, 2.12], [1.48, 4.1, 7.26], [3.41, 4.26, 4.32], [5.52, 3.41, 0.68], [7.52, 0.02, 6.43], [6.69, 5.53, 9.38], [2.81, 2.65, 6.56], [6.37, 0.85, 9.15], [0.43, 2.79, 4.86], [6.42, 6.15, 6.34], [4.77, 7.76, 4.64], [0.55, 6.97, 9.44], [2.58, 9.05, 1.25], [5.86, 8.08, 8.52], [0.84, 5.43, 5.97], [7.66, 8.15, 8.17], [7.57, 2.02, 8.93], [4.6, 5.81, 1.93], [0.21, 9.6, 8.97], [8.31, 4.1, 1.35], [7.83, 8.93, 4.93], [6.37, 8.31, 4.12], [4.82, 9.34, 5.4], [3.3, 2.62, 4.79], [9.07, 6.89, 0.79], [6.02, 6.61, 4.57], [5.12, 5.18, 0.37], [7.91, 6.81, 7.03], [4.45, 4.48, 3.06], [4.09, 4.22, 1.37], [0.78, 4.49, 4.54], [7.47, 2.83, 0.55], [8.88, 8.26, 9.44], [1.84, 1.83, 5.15], [3.3, 4.33, 7.18], [8.45, 8.27, 6.38], [6.08, 3.91, 3.38], [0.59, 1.16, 0.18]], "H": [[5.49, 1.57, 6.61], [2.04, 8.67, 4.83], [0.06, 4.93, 3.63], [9.37, 3.74, 1.77], [9.0, 4.43, 8.76], [8.28, 0.91, 6.58], [5.75, 9.13, 1.25], [8.71, 5.98, 7.27], [9.29, 2.3, 4.32], [4.44, 0.59, 2.81], [2.97, 4.0, 1.01], [6.36, 3.37, 4.39], [8.68, 9.33, 4.18], [3.83, 6.71, 1.98], [0.67, 0.15, 4.65], [0.54, 6.12, 8.63], [2.17, 0.12, 6.75], [9.71, 1.8, 2.5], [9.69, 0.23, 7.93], [3.32, 1.82, 7.27], [6.4, 1.06, 4.27], [0.47, 1.74, 7.28], [7.0, 4.42, 8.75], [1.22, 5.42, 1.65], [3.09, 6.94, 0.05], [6.58, 4.89, 6.42], [5.27, 3.32, 6.04], [3.94, 7.75, 3.67], [1.83, 3.04, 2.76], [2.93, 7.9, 6.23], [2.35, 6.54, 7.44], [2.75, 1.8, 1.44], [8.36, 2.17, 8.07], [5.39, 8.02, 9.61], [9.52, 7.09, 3.44], [3.76, 8.97, 1.38], [2.52, 2.82, 9.11], [0.4, 2.24, 9.56], [1.15, 8.09, 7.54], [7.18, 2.79, 6.09], [5.53, 3.13, 8.08], [0.2, 6.41, 6.0], [1.14, 4.12, 8.4], [7.8, 1.16, 2.94], [9.63, 8.37, 6.35]], "Si": [[2.96, 9.42, 7.87], [3.19, 1.55, 9.36], [2.32, 7.28, 3.85], [8.0, 3.98, 5.83], [4.16, 5.55, 8.52], [3.72, 0.8, 4.3], [8.26, 5.55, 4.12], [6.71, 8.12, 2.11]]}}, "density": {"method": "It's an input.", "g_per_cm3": 1.98}, "pressure": {"method": "The static pressure at that density, in r²SCAN+rVV10 by our DFT code.", "known_error": "It was within 1.5 GPa of VASP's in 19 films. It depends on the quench, and isn't a prediction of a deposited film's stress.", "gpa": 8.4}, "thermal_conductivity": {"method": "Calculated by the harmonic theory of Allen and Feldman, in r²SCAN+rVV10 without spin, by our plane-wave PAW DFT code. That relaxed the cell's atoms again at its volume, to 0.003 eV/Å, and found its force constants by perturbation theory, at 500 eV and the k-point (¼, ¼, ¼). They were interpolated to 4×4×4 wavevectors, with the long-ranged forces of the Born charges. A mode's diffusivity sums its couplings to the others by the heat flux, and we gave that sum's delta function a Gaussian's standard deviation of 2 meV, which is four spacings of the lower half of the modes. The modes have Bose–Einstein statistics, and the structure is frozen at every temperature. Anharmonicity, the long free paths of sound waves, any electrons' heat and a film's interfaces are left out.", "known_error": "It failed its check, and can read far too low. For 17 films of silicon nitride, silicon and carbon at room temperature, it gave a median 0.7 of the measured value, and 0.4 to 1.0 for eight in ten. It told them apart no better than one constant does. Hydrogenated silicon came out at a third of the measured value, and a bulk diamond-like carbon at under a tenth. Three carbon films read 0.8 to 1.5 at room temperature, and 0.4 to 0.9 at 100 K.", "cautions": ["Some of these results are doubtful; see the notes after them."], "at_300_k_w_per_m_k": 0.739, "along_x_y_and_z_at_300_k_w_per_m_k": [0.679, 0.792, 0.746], "by_temperature_w_per_m_k": {"100 K": 0.314, "150 K": 0.457, "200 K": 0.569, "250 K": 0.662, "300 K": 0.739, "400 K": 0.85, "500 K": 0.922, "600 K": 0.968}, "notes_on_the_results": {"cautions": ["In this cell, halving or doubling the Gaussian changes the value at 100 K by 23%."]}}, "dielectric_response": {"method": "Perturbation theory in r²SCAN+rVV10 by our DFT code, on a shifted 2×2×2 mesh, with the ions' part from the harmonic modes at Γ. One soft mode can dominate that part in a cell.", "known_error": "These weren't checked against measurements, and defect levels in a quenched cell's gap can inflate them. In 16 cells the electronic constant was a median 7% above that of a method in VASP, and the static one 11%.", "electronic_dielectric_constant": 7.88, "static_dielectric_constant": 10.6, "mean_born_charges_e": {"B": -0.05, "H": -0.32, "Si": 2.34}}, "run_times": ["r²SCAN+rVV10 relaxation, perturbation theory with a field and Allen–Feldman sums in our DFT code (132 atoms): 545 s on 16 vCPUs (AMD EPYC)."]}